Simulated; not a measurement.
{"series": "recombinative desorption, as the crystal changes (reaction: I* + H* → HI(g); face: (110); cover of the other sites: H; site: two top atoms that face each other across a trough)", "what_changes": "the crystal", "about": "These values are gathered from the members' own records, and the series may have further members that aren't given here. A pair of members is compared in the methods that have both. The methods disagree on it if two put it in opposite orders, each by more than any stated margin, and it's otherwise too close to tell if one is within that margin. Signs are counted likewise. A percentage is null where the mean size is within the margin. Agreement between methods doesn't show that they're right.", "quantities": [{"quantity": "the largest rise on the whole way from the reactants to the products, any desorption included, in eV", "methods_and_checks": ["Plane-wave PAW DFT on slabs in the DFT code, with no zero-point terms. A learned potential proposed the structures, r²SCAN+rVV10 converged them, and any other method is a single point on those. This sort of step missed our check against measurements. Against 6 measured barriers to the desorption of H₂ from Si, Ge and diamond, and of HCl and HBr from Ge, with zero-point terms added and the lowest of our mechanisms for each, r²SCAN+rVV10 was off by 0.33 eV on average (15% of their mean size), and too high in 4. On the same structures the error was 0.34 eV (15%) in HSE06-D3(BJ), 0.43 eV (19%) in rev-vdW-DF2, 0.49 eV (21%) in RPBE. Of 8 differences over 0.3 eV between those cases, r²SCAN+rVV10 had the right sign in 8, and was off by 0.63 eV (39%) on average. Most of the references rest on desorption peaks with an assumed prefactor, and are uncertain by about 15%. The largest misses, on diamond, are each for one mechanism. RPBE has no dispersion term, so can put a state that dispersion binds, as it does a large adsorbed molecule, far too high. The methods' agreement is therefore also counted without it."], "members": [{"member": "Ge, at two top atoms that face each other across a trough (Ge–I and Ge–H)", "note": "No saddle was found.", "r²SCAN+rVV10": 2.66, "HSE06-D3(BJ)": 2.85, "rev-vdW-DF2": 2.41, "RPBE": 1.92}, {"member": "Si, at two top atoms that face each other across a trough (Si–I and Si–H)", "note": "No saddle was found.", "r²SCAN+rVV10": 3.17, "HSE06-D3(BJ)": 3.32, "rev-vdW-DF2": 3.11, "RPBE": 2.57}], "agreement": {"margin": 0.03, "all methods but RPBE": {"on_each_member's_sign": {"agree": 2, "disagree": 0}, "on_each_pair's_order": {"agree": 1, "disagree": 0}}, "all methods": {"on_each_member's_sign": {"agree": 2, "disagree": 0}, "on_each_pair's_order": {"agree": 1, "disagree": 0}}, "HSE06-D3(BJ) against r²SCAN+rVV10": {"on_each_member's_sign": {"agree": 2, "disagree": 0}, "on_each_pair's_order": {"agree": 1, "disagree": 0}, "mean_difference": 0.17, "mean_absolute_difference_as_percent_of_the_mean_size": 5.8, "mean_absolute_difference_in_changes_between_members_as_percent_of_their_mean_size": 7.8}, "rev-vdW-DF2 against r²SCAN+rVV10": {"on_each_member's_sign": {"agree": 2, "disagree": 0}, "on_each_pair's_order": {"agree": 1, "disagree": 0}, "mean_difference": -0.155, "mean_absolute_difference_as_percent_of_the_mean_size": 5.3, "mean_absolute_difference_in_changes_between_members_as_percent_of_their_mean_size": 37.3}, "RPBE against r²SCAN+rVV10": {"on_each_member's_sign": {"agree": 2, "disagree": 0}, "on_each_pair's_order": {"agree": 1, "disagree": 0}, "mean_difference": -0.67, "mean_absolute_difference_as_percent_of_the_mean_size": 23.0, "mean_absolute_difference_in_changes_between_members_as_percent_of_their_mean_size": 27.5}}}, {"quantity": "the reaction energy, in eV", "methods_and_checks": ["Plane-wave PAW DFT on slabs in the DFT code, with no zero-point terms. A learned potential proposed the structures, r²SCAN+rVV10 converged them, and any other method is a single point on those. This sort of step missed our check against measurements. Against 6 measured barriers to the desorption of H₂ from Si, Ge and diamond, and of HCl and HBr from Ge, with zero-point terms added and the lowest of our mechanisms for each, r²SCAN+rVV10 was off by 0.33 eV on average (15% of their mean size), and too high in 4. On the same structures the error was 0.34 eV (15%) in HSE06-D3(BJ), 0.43 eV (19%) in rev-vdW-DF2, 0.49 eV (21%) in RPBE. Of 8 differences over 0.3 eV between those cases, r²SCAN+rVV10 had the right sign in 8, and was off by 0.63 eV (39%) on average. Most of the references rest on desorption peaks with an assumed prefactor, and are uncertain by about 15%. The largest misses, on diamond, are each for one mechanism. RPBE has no dispersion term, so can put a state that dispersion binds, as it does a large adsorbed molecule, far too high. The methods' agreement is therefore also counted without it."], "members": [{"member": "Ge, at two top atoms that face each other across a trough (Ge–I and Ge–H)", "r²SCAN+rVV10": 2.66, "HSE06-D3(BJ)": 2.85, "rev-vdW-DF2": 2.41, "RPBE": 1.92}, {"member": "Si, at two top atoms that face each other across a trough (Si–I and Si–H)", "r²SCAN+rVV10": 3.17, "HSE06-D3(BJ)": 3.32, "rev-vdW-DF2": 3.11, "RPBE": 2.57}], "agreement": {"margin": 0.03, "all methods but RPBE": {"on_each_member's_sign": {"agree": 2, "disagree": 0}, "on_each_pair's_order": {"agree": 1, "disagree": 0}}, "all methods": {"on_each_member's_sign": {"agree": 2, "disagree": 0}, "on_each_pair's_order": {"agree": 1, "disagree": 0}}, "HSE06-D3(BJ) against r²SCAN+rVV10": {"on_each_member's_sign": {"agree": 2, "disagree": 0}, "on_each_pair's_order": {"agree": 1, "disagree": 0}, "mean_difference": 0.17, "mean_absolute_difference_as_percent_of_the_mean_size": 5.8, "mean_absolute_difference_in_changes_between_members_as_percent_of_their_mean_size": 7.8}, "rev-vdW-DF2 against r²SCAN+rVV10": {"on_each_member's_sign": {"agree": 2, "disagree": 0}, "on_each_pair's_order": {"agree": 1, "disagree": 0}, "mean_difference": -0.155, "mean_absolute_difference_as_percent_of_the_mean_size": 5.3, "mean_absolute_difference_in_changes_between_members_as_percent_of_their_mean_size": 37.3}, "RPBE against r²SCAN+rVV10": {"on_each_member's_sign": {"agree": 2, "disagree": 0}, "on_each_pair's_order": {"agree": 1, "disagree": 0}, "mean_difference": -0.67, "mean_absolute_difference_as_percent_of_the_mean_size": 23.0, "mean_absolute_difference_in_changes_between_members_as_percent_of_their_mean_size": 27.5}}}]}